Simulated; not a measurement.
{"formula": "C5H5NO3S", "space_group": "P2_1/c", "property": "refractive index and optical absorption", "method": {"name": "r²SCAN+rVV10 by independent particles, moved to HSE06's gap, without excitons, local fields, phonons or spin–orbit coupling", "program": "dft", "known_error": "In our tests on three crystals of molecules or rare-gas atoms the refractive index was 6 to 9% too high, partly because their relaxed cells are denser than the measured ones."}, "notes": ["Local fields, which are strong in a molecule or a molecular ion, would lower the index most along its bonds, and can halve the birefringence, though they hardly changed a carbonate's.", "The onsets rest on HSE06's gap, which is too narrow in such crystals, and leave out excitons, which lower a real edge and so take back much of that error, or reverse it. In our two tests, that gap lay 0.3 and 0.4 eV above the measured edge of absorption.", "Coordinates of k are in the reciprocal axes of the conventional cell.", "The remaining notes are on the crystal's structure and ground state.", "In a crystal of molecules, the gap in r²SCAN+rVV10 was typically 35 to 45% narrower than by G₀W₀ in our tests."], "structure": {"cell": {"a": 5.187, "b": 15.159, "c": 7.742, "beta": 112}, "sites": [["C", "4e", 0.0746, 0.1241, 0.4239], ["C", "4e", 0.1709, 0.6655, 0.186], ["C", "4e", 0.1556, 0.0861, 0.1508], ["C", "4e", 0.2464, 0.6659, 0.3761], ["C", "4e", 0.2424, 0.0847, 0.3423], ["H", "4e", 0.1366, 0.6263, 0.5954], ["H", "4e", 0.3058, 0.6966, 0.1266], ["H", "4e", 0.272, 0.0559, 0.0758], ["H", "4e", 0.4339, 0.6966, 0.4714], ["H", "4e", 0.4375, 0.0537, 0.4238], ["O", "4e", 0.0985, 0.6226, 0.8073], ["O", "4e", 0.3131, 0.2102, 0.7272], ["O", "4e", 0.3449, 0.0493, 0.7461], ["N", "4e", 0.0841, 0.6256, 0.4519], ["S", "4e", 0.1703, 0.1259, 0.6706]], "relaxed_in": "r²SCAN+rVV10", "starting_structure": "a measured one from the Crystallography Open Database"}, "values": {"refractive_index_at_long_wavelengths": 1.76, "electronic_permittivity": 3.11, "refractive_index_at_589_nm": 1.8, "refractive_index_at_589_nm_by_polarisation": {"along b": 1.66, "at 6° from a": 1.81, "nearly perpendicular to the ab plane": 1.92}, "birefringence_at_long_wavelengths": 0.228, "birefringence_at_589_nm": 0.252, "abbe_number": 29, "onset_of_direct_absorption_at_1_per_μm_eV": 4.47, "onset_above_band_gap_eV": 0.21, "onset_of_direct_absorption_at_10_per_μm_eV": 5.09, "direct_absorption_at_589_nm_per_μm": 0, "efficiency_of_an_ideal_solar_cell_0.5_μm_thick_by_direct_absorption_percent": 0.0}, "ground_state": {"method": "r²SCAN+rVV10", "program": "dft", "energy_above_hull_meV_per_atom": 229, "magnetic_order": "none"}, "notes_on_the_results": {"notes": ["Every transition is moved up by 1.16 eV, which makes the least direct gap 4.28 eV, as in HSE06. That is also its band gap, to within 0.02 eV.", "The transition across r²SCAN+rVV10's least direct gap, at the zone-boundary point k = (0.5, 0, −0.5), is weak: its Kane energy 2|p|²/m is 0.02 eV, as a mean over polarisations. Several states lie at each end, and the Kane energy is summed over those at one end. The first transition at that point whose mean Kane energy is 1 eV or more lies 0.82 eV higher.", "Some polarisation reaches 1 per μm at 4.37 eV, and at 4.91 eV all of them do, a spread of 0.53 eV. The first polarisation lies along b and the last at 12° from c, 90° apart.", "Up to 11 eV, the mean ε₂, smoothed by 0.1 eV, has peaks of 4.1 at 5.4 eV, 3.1 at 6.6 eV and 1.0 at 8.1 eV.", "The remaining notes are on the crystal's structure and ground state.", "Its volume ends 8% smaller than in the measured structure from which it began. The calculation leaves out thermal and zero-point expansion."]}, "run_times": {"this_property": ["HSE06 single point with band energies (60 atoms, 10 k-points, bands at 6 k-points): 20 s on 16 vCPUs (AMD EPYC).", "r²SCAN+rVV10 single point with independent-particle optics (60 atoms, 30 k-points, 248 bands, k·p interpolation between the k-points): 1.8 min on 16 vCPUs (Intel Xeon).", "r²SCAN+rVV10 single point with independent-particle optics (60 atoms, 30 k-points, 1 k-point for the optics, 83 empty bands): 46 s on 16 vCPUs (Intel Xeon).", "Together these used 46 vCPU-minutes."]}}